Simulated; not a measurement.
{"formula": "YAgAu", "space_group": "P4/nmm", "property": "orbital make-up of the electronic states", "method": {"name": "r²SCAN, with Löwdin's projections of the states", "program": "our DFT code", "known_error": "In our tests on 61 crystals, our DFT code and VASP agreed within 0.05 eV on a centre and 1 point on a share nine times in ten, but another choice of orbitals often changes a share by 10 to 60% of itself, and typically moves a centre by 0.1 eV, or by 0.3 for an early metal's d and 0.7 for a metal's p."}, "notes": ["Our DFT code projects the states on free atoms' orbitals, made orthogonal by Löwdin's method, and our own script averages over energy, so counts and shares are approximate.", "A shell's centre is the mean energy of the middle 80% of its filled states, over all its element's atoms, and its marks are the means around their 10% and 90% points. Its count includes its share of the bonds, so a formally empty shell has one too.", "Energies are from the Fermi level, and states are counted down to −12 eV, or −17 for Y 4d. A shell may have gaps between its marks, so its centre is a mean and needn't be a level. Weight in a distant band can pull a mark far out, and the centre too.", "Densities of states are of both spins, and are converged to about 5%, except beside narrow peaks and in dips. Those at the Fermi level are averaged over about 0.1 eV, so beside a steep edge they take in its tail.", "The d shell of Y is wide enough to take in part of the neighbours' states, so its weight in the filled states and at the Fermi level can be too high.", "These states are calculated without spin–orbit coupling, which would split Au 5d."], "caution": "Some of these results are doubtful; see the notes after them.", "values": {"filled_shells": {"Y 4d": {"electrons_per_atom": 2.3, "centre_eV": -2.66, "lower_mark_eV": -5.9, "upper_mark_eV": -0.4}, "Ag 4d": {"electrons_per_atom": 9.8, "centre_eV": -5.12, "lower_mark_eV": -5.9, "upper_mark_eV": -4.2}, "Au 5d": {"electrons_per_atom": 9.6, "centre_eV": -4.94, "lower_mark_eV": -5.9, "upper_mark_eV": -3.9}}, "states_at_the_fermi_level_per_eV_per_atom": 0.33, "mean_states_per_eV_per_atom_in_ranges_from_the_fermi_level": {"−1.5 to 0 eV": 0.39, "−0.3 to 0 eV": 0.35, "0 to 0.3 eV": 0.33, "0 to 1.5 eV": 0.41}, "shares_at_the_fermi_level_percent": {"Y 4d": 55, "Au 5d": 3, "Ag 4d": 2, "the rest": 40}, "states_at_the_fermi_level_per_eV_per_atom_of_its_element": {"Y 4d": 0.54, "Ag 4d": 0.019, "Au 5d": 0.032}}, "structure": {"origin_choice": 2, "cell": {"a": 3.739, "c": 9.083}, "sites": [["Y", "2c", 0.25, 0.25, 0.2399], ["Ag", "2c", 0.25, 0.25, 0.5742], ["Au", "2c", 0.25, 0.25, 0.908]], "relaxed_in": "r²SCAN", "starting_structure": "a calculated one from the Open Quantum Materials Database"}, "ground_state": {"method": "r²SCAN", "program": "our DFT code", "energy_above_hull_meV_per_atom": 6, "magnetic_order": "none"}, "notes_on_the_results": {"notes": ["Within 1.5 eV of the Fermi level the density of states, per eV and atom and averaged over about 0.1 eV, is highest (0.87) at +1.35 eV. Within 1.5 eV of the Fermi level it is lowest (0.19) at +0.70 eV.", "The rest of the states lies in shells that aren't named, such as most elements' outer s, or in no orbital, as between the atoms. At the Fermi level it is so large that the named shells are a poor description. Most metals' empty p shells aren't projected on, so their neighbours' counts and shares take in part of that weight.", "The remaining notes are on the crystal's structure and ground state.", "The crystal lies 6 meV per atom above another structure of this formula, one from OQMD in space group Cmcm."]}, "run_times": {"this_property": ["Our DFT code, r²SCAN single point with density of states (6 atoms, 400 k-points, 2,592-point k-mesh for the density of states): 75 s on 4 vCPUs (Intel Xeon)."]}}